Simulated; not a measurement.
{"formula": "La2Pd3Sn4Ge", "space_group": "P-4m2", "property": "plasma frequency and Fermi velocity", "method": {"name": "r²SCAN", "program": "The DFT code and BoltzTraP2 26.3.1", "known_error": "In our tests on 28 metals, its plasma frequencies missed the measured ones by 13% in the median and were mostly too high, most of all in the magnets Fe and FeSn, at 1.7 and 2.6 times the measured."}, "notes": ["BoltzTraP2 interpolated the bands from 594 irreducible k-points. The sums over the Fermi surface are at 300 K, without spin–orbit coupling. The plasma frequency is Drude's, unscreened. All electrons are taken to have one mean free path λ, which isn't calculated. Correlations that make electrons heavier are left out."], "values": {"plasma_frequency_eV": 3.84, "rms_fermi_velocity_1e5_m_per_s": 5.5, "resistivity_times_mean_free_path_1e-16_ohm_m2": 19.7, "lowest_plasma_frequency_eV": 3.0, "highest_plasma_frequency_eV": 4.2, "resistivity_times_mean_free_path_along_best_axis_1e-16_ohm_m2": 17.2, "resistivity_times_mean_free_path_along_worst_axis_1e-16_ohm_m2": 27.6}, "structure": {"cell": {"a": 4.669, "c": 10.643}, "sites": [["La", "2g", 0, 0.5, 0.2462], ["Pd", "1a", 0, 0, 0], ["Pd", "2g", 0, 0.5, 0.6248], ["Sn", "1c", 0.5, 0.5, 0.5], ["Sn", "1d", 0, 0, 0.5], ["Sn", "2g", 0, 0.5, 0.8675], ["Ge", "1b", 0.5, 0.5, 0]], "relaxed_in": "r²SCAN", "starting_structure": "a calculated one from the Alexandria database"}, "ground_state": {"method": "r²SCAN", "program": "dft", "energy_above_hull_meV_per_atom": 63, "magnetic_order": "none"}, "notes_on_the_results": {"notes": ["The plasma frequency is 4.20 eV in the ab plane and 3.00 along c, with a root mean square of 3.84. On their own k-mesh, these sums have 0.43 states per eV and atom at the Fermi level.", "The resistivity times λ is 17.2 × 10⁻¹⁶ Ω m² in the ab plane and 27.6 along c, with a harmonic mean of 19.7."]}, "run_times": {"this_property": ["r²SCAN single point with band energies (10 atoms, 196 k-points, bands at 40 k-points): 34 s on 4 vCPUs (AMD EPYC).", "r²SCAN single point with band energies, 6 runs (10 atoms, 196 k-points): from 16 s (bands at 105 k-points) to 38 s (bands at 320 k-points) on 16 vCPUs (AMD EPYC), summing to 3.0 min.", "BoltzTraP2, band interpolation and Boltzmann transport, 4 runs (10 atoms, 5 bands): from 2 s (40 irreducible k-points) to 7 s (594 irreducible k-points) on 4 vCPUs (AMD EPYC), summing to 16 s.", "Together these used 51 vCPU-minutes."]}}